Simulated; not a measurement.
{"formula": "SrV2(P2O7)2", "space_group": "P-1", "property": "surface energy and band edges", "of": {"face": "(0 0 1)", "termination": "half a plane of V, with O at 0.53 Å beneath it as cut"}, "method": {"name": "r²SCAN+U (U = 1 eV on V) on a slab", "program": "dft"}, "notes": ["The cut leaves half of one plane on each side, and a face that ends in a whole plane can have very different values.", "The cut breaks 9.1 V–O (1.95 to 2.10 Å) bonds per nm², for the two new faces together.", "The slab is bare and stoichiometric. A learned potential (PET-OMat) chose its cut and starting positions, from which r²SCAN+U relaxed it, with its middle held.", "The remaining notes are on the crystal's structure and ground state.", "In our tests on oxides, the gap in r²SCAN with a U missed measured ones by 0.5 eV on average, and was about as often too wide as too narrow.", "r²SCAN+U can choose the wrong magnetic order, or give one to a crystal that really has none."], "caution": "Some of these results are doubtful; see the notes after them.", "structure": {"cell": {"a": 4.815, "b": 7.141, "c": 7.882, "alpha": 89.67, "beta": 87.43, "gamma": 73.3}, "sites": [["Sr", "1a", 0, 0, 0], ["V", "1b", 0, 0, 0.5], ["V", "1e", 0.5, 0.5, 0], ["P", "2i", 0.0283, 0.384, 0.2472], ["P", "2i", 0.382, 0.2266, 0.7039], ["O", "2i", 0.085, 0.2012, 0.3507], ["O", "2i", 0.1202, 0.6482, 0.9152], ["O", "2i", 0.1773, 0.0977, 0.7096], ["O", "2i", 0.1976, 0.4432, 0.6507], ["O", "2i", 0.301, 0.4426, 0.2073], ["O", "2i", 0.3824, 0.8276, 0.4332], ["O", "2i", 0.4884, 0.237, 0.8841]], "relaxed_in": "r²SCAN+U (U = 1 eV on V)", "starting_structure": "a calculated one from the Materials Project", "slab": {"atoms": 84, "thickness_A": 15.7, "surface_cell": {"a": 7.14, "b": 9.63, "gamma": 106.7}}}, "values": {"surface_energy_J_per_m2": null, "ionisation_energy_eV": null, "electron_affinity_eV": null}, "ground_state": {"method": "r²SCAN+U", "program": "dft", "energy_above_hull_meV_per_atom": 0, "magnetic_order": "ferromagnetic", "kind_of_order_is_decided_in_this_method": false}, "notes_on_the_results": {"notes": ["More than 3.5 Å below the face, neighbouring atoms move 0.5 Å against each other as the slab relaxes, so it may no longer be a piece of this crystal. So its figures are unreliable, and none is given as a value.", "In the slab, the orbitals that have a U started from the crystal's own filling. The free atoms were slightly shaken. Some or all of the outer V ions ended in another filling than the crystal's. The outer ions' other fillings weren't searched, and one may lie lower.", "The remaining notes are on the crystal's structure and ground state.", "The magnetic order is undecided, since the lowest states are too close to rank with confidence.", "The gap depends on the order: in r²SCAN+U and on the same k-points, another state, with opposed spins and no net moment, has a gap that is 0.07 eV wider."], "on_the_method": {"known_error": "None applies, since it gives no value."}}, "run_times": {"this_property": ["The learned potential PET-OMat, first guess at the structure, which DFT may not use (21 atoms): 14 s on 4 vCPUs (AMD EPYC).", "The learned potential PET-OMat, screening and relaxations of candidate slabs, 4 runs (at most 96 atoms): from 4.2 min (1 face) to 9.1 min (13 faces) on 16 vCPUs, summing to 23 min.", "r²SCAN+U relaxation in a fixed cell, 7 runs (spin-polarised): from 28 s (21 atoms, 48 k-points, 7 steps) to 9.8 min (126 atoms, 6 k-points, cell with vacuum, 10 steps) on 16 vCPUs (AMD EPYC), summing to 35 min.", "r²SCAN+U single point, 11 runs (spin-polarised): from 10 s (21 atoms, 50 k-points) to 11 min (63 atoms, 72 k-points, cell with vacuum) on 16 vCPUs (AMD EPYC), summing to 25 min.", "r²SCAN+U single point with band energies, 2 runs (spin-polarised): 10 s (21 atoms, 32 k-points, bands at 1 k-point) and 6.3 min (126 atoms, 9 k-points, bands at 17 k-points, cell with vacuum) on 16 vCPUs (AMD EPYC).", "HSE06 single point with band energies (21 atoms, 32 k-points, bands at 4 k-points, spin-polarised): 94 s on 16 vCPUs (AMD EPYC).", "Together these used 24 vCPU-hours.", "These runs were for 4 cuts of its faces together."]}}